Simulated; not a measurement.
{"formula": "Na3WO4Cl", "space_group": "P4/nmm", "property": "relaxed structure and ground state", "method": {"name": "MS2", "program": "VASP 6.6.1", "in_general": "The crystal is relaxed with density functional theory in VASP, a plane-wave PAW code, using MS2, a meta-GGA functional, with spin. DFT starts from a learned potential's guess (PET-MAD or PET-OMat) where that lies near the starting structure, and from the starting structure too where the guess goes far. A few collinear magnetic orders are tried wherever a moment survives, and the relaxation keeps the starting symmetry unless such an order lowers it. All this is at 0 K, for perfectly ordered crystals, without zero-point energy, spin–orbit coupling, a Hubbard U or long-range dispersion forces. VASP gives the energies, forces and stresses, and our own optimiser moves the atoms and the cell, with the stress corrected for the finite cutoff. In our tests, runs on one structure settled in states up to 0.17 eV per atom apart, and volumes were up to 8% too small."}, "values": {"volume_Å3_per_atom": 16.44, "density_g_per_cm3": 3.95, "formation_energy_eV_per_atom": -2.118, "band_gap_eV": 5.01, "least_direct_gap_eV": 5.02, "magnetic_order": "none"}, "structure": {"origin_choice": 2, "cell": {"a": 7.467, "c": 5.307}, "sites": [["Na", "2c", 0.25, 0.25, 0.3569], ["Na", "4d", 0, 0, 0], ["W", "2b", 0.75, 0.25, 0.5], ["O", "8i", 0.25, 0.5589, 0.298], ["Cl", "2c", 0.25, 0.25, 0.842]], "relaxed_in": "MS2", "starting_structure": "a measured one from the Crystallography Open Database", "before_relaxation": {"space_group": "P4/nmm", "origin_choice": 2, "cell": {"a": 7.518, "c": 5.36}, "sites": [["Na", "2c", 0.25, 0.25, 0.3603], ["Na", "4d", 0, 0, 0], ["W", "2b", 0.75, 0.25, 0.5], ["O", "8i", 0.25, 0.5611, 0.3019], ["Cl", "2c", 0.25, 0.25, 0.8435]]}}, "measured": ["Measured at an unlisted temperature: a = 7.518 Å and c = 5.360 Å (Han et al., Journal of Solid State Chemistry, 2016; COD 1561544). The relaxed volume is 2.3% smaller. In the measured cell, the relaxed fractional coordinates put every atom within 0.03 Å of its measured place."], "notes_on_the_results": {"notes": ["Relaxed Na₃WO₄Cl: space group P4/nmm, 18 atoms in the primitive cell, 16.44 Å³ per atom, 3.95 g/cm³", "Neighbours: Na1 has 4 O at 2.33 Å and 2 Cl at 2.57 and 2.73 Å [NaO₄Cl₂ octahedron, angles 82 to 98°]. Na2 has 4 O at 2.49 Å and 2 Cl at 2.77 Å [NaO₄Cl₂ octahedron, angles 79 to 101°]. W has 4 O at 1.78 Å [WO₄ tetrahedron]. O has 1 W at 1.78 Å and 3 Na (1 at 2.33 and 2 at 2.49 Å). Cl has 6 Na (1 at 2.57, 1 at 2.73 and 4 at 2.77 Å). The shortest Na–Na distance is 3.25 Å and Na–W 3.74 Å.", "Formation energy: −2.118 eV per atom, from bcc Na (space group Im-3m), bcc W (space group Im-3m), O₂ molecules and Cl₂ molecules.", "Magnetism: no moments survive from a start with parallel spins.", "Band gap (MS2): 5.01 eV, indirect, from Z to Γ. The least direct gap is 5.02 eV, at Γ."]}, "run_times": {"this_calculation": ["VASP, MS2 single point, 2 runs (18 atoms): 5.4 min (72 k-points) and 8.6 min (16 k-points, spin-polarised, light settings) on 4 vCPUs (AMD EPYC).", "The learned potential PET-OMat, finite-difference Hessian to precondition DFT's relaxation (18 atoms): 10 s on 4 vCPUs (AMD EPYC).", "VASP, MS2 relaxation (18 atoms, 16 k-points, 3 steps): 7.8 min on 16 vCPUs (AMD EPYC).", "VASP, MS2 single point with band energies (18 atoms, 45 k-points, bands at 66 k-points): 7.3 min on 16 vCPUs (AMD EPYC).", "Together these used 5.0 vCPU-hours."]}}